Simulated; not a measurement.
{"formula": "WMoSe4", "space_group": "P-6m2", "property": "point defect", "of": {"defect": "Mo on W's site"}, "method": {"name": "HSE06 supercell at one k-point, with the atoms held where r²SCAN+rVV10 left them after a search in PBEsol, and corrected for its size", "program": "VASP 6.6.1, with our DFT code for the band gap and the permittivities, and pydefect 0.10.1 for the correction", "known_error": "This sort of defect wasn't checked systematically, but donors' levels deeper than 0.1 eV were 0.3 eV from measured ones on average, and anion vacancies' 0.5 eV."}, "notes": ["Charges from +2 to −2 were calculated, in a supercell of 54 atoms whose images lie 9.9 Å apart. There, at one mean-value k-point, away from Γ, VASP relaxed 13 defect structures with PBEsol, and then, with r²SCAN+rVV10, the best at each charge that the defect held. A relaxation stops, often at its first step in the second functional, once it is predicted to gain under 4 meV more in the first or 8 meV in the second, and that gain is counted. One that runs out of steps may have up to 50 meV left. The size correction (after Kumagai and Oba) uses a static permittivity of 6.6 to 15.5 by axis.", "Where Mo has a partly filled d or f shell, its levels are less sure, since its structures and spins are r²SCAN's, and a hybrid too can misplace such a shell.", "An electron that might trap itself beside it wasn't sought. Only the nearest neighbours are listed, so longer bonds may be left out."], "caution": "The crystal's structure or ground state is in some doubt; see the notes after the results.", "structure": {"cell": {"a": 3.305, "c": 13.125}, "sites": [["W", "1a", 0, 0, 0], ["Mo", "1d", "1/3", "2/3", 0.5], ["Se", "2h", "1/3", "2/3", 0.1267], ["Se", "2i", "2/3", "1/3", 0.3737]], "relaxed_in": "r²SCAN+rVV10", "starting_structure": "a calculated one from the Open Quantum Materials Database"}, "values": {"host_band_gap_eV": 1.42, "stable_charges": [0], "transition_levels": []}, "ground_state": {"method": "r²SCAN+rVV10", "program": "our DFT code", "energy_above_hull_meV_per_atom": 3, "magnetic_order": "none"}, "notes_on_the_results": {"notes": ["VASP then ran HSE06 on one of the defect's structures and on the perfect cell, with the atoms held. Those are the states that were stable in r²SCAN or might become so, and the hybrid hasn't tested any other charge. The valence-band top is the perfect cell's highest level, moved by r²SCAN's step from its k-point to the true top, and the gap of 1.4 eV is HSE06's by our DFT code. These values leave out spin–orbit coupling, which narrows the ground state's gap by 0.07 eV.", "The defect is neutral at every Fermi level, with no level found in the gap. No positive state was found to be stable in the gap. No negative state was found to be stable in the gap.", "Counting from the valence-band top, the study from r²SCAN+rVV10's energies, in the same gap, has no level in the gap.", "At a charge of 0, it has 6 Se at 2.53 Å, where W had 6 Se at 2.53 Å.", "The remaining notes are on the crystal's structure and ground state.", "The crystal's relaxation began in space group Amm2 with 6 atoms in the primitive cell, and ended within 0.03 Å of the higher symmetry of space group P-6m2.", "At its size, the gap in r²SCAN+rVV10 is typically 20 to 40% too narrow, by our tests, and can be under half the real one."]}, "run_times": {"this_property": ["Our DFT code, r²SCAN single point, 2 runs (6 atoms): 6 s (96 k-points) and 13 s (363 k-points) on 4 vCPUs (AMD EPYC).", "Our DFT code, r²SCAN single point with band energies, 4 runs (6 atoms): from 12 s (96 k-points, bands at 131 k-points) to 16 s (96 k-points, bands at 56 k-points) on 4 vCPUs (AMD EPYC), summing to 55 s.", "Our DFT code, HSE06 single point with band energies (6 atoms, 128 k-points, bands at 4 k-points): 72 s on 16 vCPUs (AMD EPYC).", "Our DFT code, r²SCAN DFPT Γ-point phonons, permittivity and Born charges with their ground state (6 atoms, 200 k-points, further k-points of its own for the field's response): 44 s on 16 vCPUs (AMD EPYC).", "pydefect, finite-size charge corrections, 12 runs: 2 to 3 s each on 4 vCPUs (Intel Xeon), summing to 25 s.", "Its runs, timed or not, include those on the perfect crystal, and the semilocal search for the defect's structures."]}}